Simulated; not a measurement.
{"title": "The resistivity that dilute W adds to PtSi", "method": "Plane-wave PAW DFT in our DFT code, at 570 eV with a Fermi–Dirac smearing of 0.1 eV. In a small cell of 64 sites, PBEsol relaxed each defect from one or more shaken starts with no symmetry, and the lowest end was searched for lower electronic and magnetic states in each functional but LAK, which is run without spin, and only where PBEsol finds no moment. A moment that gains under 0.01 eV is dropped. That form, and up to two within 0.2 eV of it, were then relaxed with their symmetry held in a large cell of 192 sites at the crystal's own lattice, which chose between them. The resistivity is that of a lone defect in the infinite metal, to all orders in the large cell's self-consistent potential (on 3×3×3 k-points), and is averaged over its equivalent sites and orientations. One at.% is one defect for each 100 of the crystal's atoms. r²SCAN, RPBE and LAK take the same structure, scaled to their own volume of the crystal. It's the cold, dilute limit, with no phonons, clusters or Kondo effect, and with no spin–orbit coupling unless that is named.", "our tests": "In our r²SCAN tests on about ten symmetric defects in six good metals, a denser mesh or a smearing of 0.04 eV changed the resistivity by at most 2%, and a cell of half the size by at most 4% (or 5% for one very weak scatterer). On 28 impurities' places, about twice as many fresh starts of the same kinds found nothing lower by more than about 0.01 eV, but other kinds of start often did. The functionals' spread is no bound on the error. Where H, B, C, N, O, F, P, S, Cl or Ar stands for a host atom, it was also searched from farther off that site. That found a lower form or pair at about one site in five, as their records say. Other guests had that search only in a few roomy hosts. About 600 of the searched sites also had a wider search in VASP, which led to a still lower form or pair at about 4% of them, so some of the rest probably have one too.", "lab check": "This method passed its lab check on elemental metals. The main method differed from the measured residual resistivities of 67 solutes and vacancies, in 12 elemental metals, by 30% on average, where our limit for passing is 35%. The 6 vacancies were off by a factor of 1.6 on average (5 too high), and the 12 solutes in cobalt by a factor of 1.6 on average (11 too low). The worst was a magnetic solute, too low by a factor of 4.9 in r²SCAN, but within a quarter in three other functionals. The main method differed from 6 less certain values, among them Ru's only two, by a factor of 2.3 on average. We found no measurement for Rh, Ir or a compound.", "host": {"formula": "PtSi", "structure": "MnP type", "space group": "Pnma (62)", "a, b and c in PBEsol, Å": [5.58, 3.608, 5.919], "note": "In r²SCAN this crystal distorted by about 0.1 Å throughout its point defects' cells, so PBEsol relaxes it, and the other functionals only take that structure. In our separate runs the perfect crystal also has imaginary harmonic phonons in r²SCAN and RPBE, and very slight ones in PBEsol, though they hadn't converged with their meshes."}, "defects": [{"defect": "W on the Si site", "the added resistivity in the dilute limit, in µΩ·cm per at.%, as a mean over directions": {"PBEsol": 58.2, "r²SCAN": 54.3, "RPBE": 58.0, "LAK": 53.0}, "the methods' range, as % of their mean": 9, "that resistivity along each axis, in PBEsol": {"a": 59.0, "b": 59.0, "c": 56.7}, "that resistivity from the small cell, in PBEsol": {"relaxed": 56.6, "with the host's atoms left on their sites": 48.5, "relaxed, with spin–orbit coupling": 60.9}, "the relaxed defect, in PBEsol": {"nearest atoms' distances from it, Å (and those of their sites in the perfect crystal)": ["2 Pt at 2.58 (2.26)", "2 Si at 2.59 (2.81)", "1 Pt at 2.69 (2.71)", "1 Pt at 2.78 (2.65)", "2 Pt at 2.80 (2.74)", "1 Si at 3.05 (3.13)"], "largest move of a host atom, Å": 0.32, "distance from the site's middle, Å": 0.29, "swelling of the crystal at a fixed number of sites, Å³, from the stress": 3.6, "Bader charge, e": 0.85, "host atoms' median Bader charges, e": {"Si": 1.13, "Pt": -1.12}}, "search": {"starts": 1}, "doubts": ["Some of these results are doubtful; see the notes after them."], "notes_on_the_results": {"doubts": ["In PBEsol it lies 1.8 eV above two separate defects, W on the Pt site and Pt on the Si site, so it's probably only metastable against parting into those."]}}, {"defect": "W on the Pt site", "the added resistivity in the dilute limit, in µΩ·cm per at.%, as a mean over directions": {"PBEsol": 37.4, "r²SCAN": 36.4, "RPBE": 38.1, "LAK": 35.9}, "the methods' range, as % of their mean": 6, "that resistivity along each axis, in PBEsol": {"a": 30.3, "b": 42.2, "c": 39.7}, "that resistivity from the small cell, in PBEsol": {"relaxed": 37.3, "with the host's atoms left on their sites": 36.4, "relaxed, with spin–orbit coupling": 40.2}, "the relaxed defect, in PBEsol": {"nearest atoms' distances from it, Å (and those of their sites in the perfect crystal)": ["1 Si at 2.41 (2.41)", "2 Si at 2.46 (2.50)", "1 Si at 2.49 (2.57)", "2 Si at 2.55 (2.58)", "1 Pt at 2.89 (2.84)", "2 Pt at 2.94 (2.85)", "1 Pt at 2.94 (2.94)"], "largest move of a host atom, Å": 0.1, "distance from the site's middle, Å": 0.09, "swelling of the crystal at a fixed number of sites, Å³, from the stress": 0.1, "Bader charge, e": 0.2, "host atoms' median Bader charges, e": {"Si": 1.12, "Pt": -1.12}}, "search": {"starts": 1}}], "where it sits": {"about": "Each place's energy over the lowest one's, in eV, with any host atom that it replaces returned to the crystal. Vibrations are left out, and this doesn't say how much dissolves. The energies depend on the host's chemical potentials, and are given at the two outer bounds, where one of its own point defects costs nothing. A compound that forms a second phase first can stop an eV or more short of either. A functional is left out if those defects lack it, or if in it they would form by themselves. A place that is lowest at both bounds is lowest at any composition, and otherwise these don't settle it.", "at the bound that is rich in Pt": {"on the Si site": {"PBEsol": 2.28, "r²SCAN": 2.98, "RPBE": 2.61}, "on the Pt site": {"PBEsol": 0.0, "r²SCAN": 0.0, "RPBE": 0.0}}, "at the bound that is rich in Si": {"on the Si site": {"PBEsol": 4.2, "r²SCAN": 4.1, "RPBE": 3.77}, "on the Pt site": {"PBEsol": 0.0, "r²SCAN": 0.0, "RPBE": 0.0}}, "halfway between those": {"on the Si site": {"PBEsol": 3.24, "r²SCAN": 3.54, "RPBE": 3.19}, "on the Pt site": {"PBEsol": 0.0, "r²SCAN": 0.0, "RPBE": 0.0}}}, "series": ["The resistivity of W in place of an atom in conductors for wiring", "The resistivity of foreign atoms on the Si site of PtSi", "The resistivity of foreign atoms on the Pt site of PtSi"], "structures, in PBEsol": {"crystal": {"primitive vectors, Å": [[0.0, -3.6078, 0.0], [-5.5804, 0.0, 0.0], [0.0, 0.0, -5.9187]], "atoms, Å": ["Si -1.7996 -2.7058 -2.4607", "Si -3.7808 -0.9019 -3.4579", "Si -4.5898 -2.7058 -0.4986", "Si -0.9906 -0.9019 -5.42", "Pt -2.8051 -2.7058 -4.7822", "Pt -2.7753 -0.9019 -1.1365", "Pt -0.0149 -2.7058 -4.0958", "Pt -5.5654 -0.9019 -1.8229"], "supercell, in primitive vectors": [[-3, 2, 0], [-3, -2, 0], [3, 0, 2]]}, "W on the Si site": {"place in the crystal, Å": [-1.8, -2.706, -2.461], "nearest atoms, from there": ["W -0.2 0 0.205", "Pt 1.81 0 -1.576", "Si -1.867 -1.658 -0.892", "Si -1.867 1.658 -0.892", "Pt -0.964 0 -2.469", "Pt 1.883 1.83 0.61", "Pt 1.883 -1.83 0.61", "Pt -1.031 -2.079 1.483", "Pt -1.031 2.079 1.483", "Si -2.762 0 1.863", "Si 2.763 0 1.918", "Si 0.804 -1.78 -2.93", "Si 0.848 1.805 2.902", "Si 0.848 -1.805 2.902", "Si 0.804 1.78 -2.93", "Si 0.023 -3.622 0.001", "Si 0.023 3.622 0.001", "Pt -0.983 0 3.523", "Pt -3.809 0 -1.648", "Si 3.638 1.803 -1.012", "Si 3.638 -1.803 -1.012", "Pt -3.787 -1.828 0.613", "Pt -3.787 1.828 0.613", "Pt -1.014 -3.541 -2.283", "Pt -1.014 3.541 -2.283", "Pt 1.792 -3.617 -1.647", "Pt 1.792 3.617 -1.647"]}, "W on the Pt site": {"place in the crystal, Å": [-2.805, -2.706, -4.782], "nearest atoms, from there": ["W 0.055 0 -0.071", "Si -0.957 -1.728 1.353", "Si -0.957 1.728 1.353", "Si -1.763 0 -1.661", "Si 0.927 0 2.256", "Si 1.79 -1.779 -0.641", "Si 1.79 1.779 -0.641", "Pt -2.796 0 0.647", "Pt 2.85 0 0.679", "Pt 0.02 1.855 -2.356", "Pt 0.02 -1.855 -2.356", "Pt -0.013 -3.54 0.001", "Pt -0.013 3.54 0.001", "Si 0.999 0 -3.576", "Pt 0.022 -1.807 3.696", "Pt 0.022 1.807 3.696", "Si 3.806 0 -1.639", "Si -3.764 1.811 -0.654", "Si -3.764 -1.811 -0.654", "Si -1.799 3.584 -1.643", "Si -1.799 -3.584 -1.643", "Si 0.997 -3.585 2.325", "Si 0.997 3.585 2.325", "Pt -2.746 -1.805 2.965", "Pt -2.746 1.805 2.965"]}}, "run_times": ["PBEsol relaxation of the perfect crystal in our DFT code (8 atoms): 22 s on 8 vCPUs (AMD EPYC).", "PBEsol relaxations from several starts, without symmetry, in our DFT code, 2 runs (64 atoms): 374 to 412 s each on 16 vCPUs (AMD EPYC 9755, Intel Xeon).", "PBEsol search for lower electronic states in our DFT code, 2 runs (64 atoms): 165 to 571 s each on 16 vCPUs (AMD EPYC, AMD EPYC 9755).", "r²SCAN stresses of the perfect crystal, for its volume, in our DFT code (8 atoms): 45 s on 8 vCPUs (AMD EPYC).", "r²SCAN search for lower electronic states in our DFT code, 2 runs (64 atoms): 461 to 1,414 s each on 16 vCPUs (AMD EPYC, Intel Xeon 6975P-C).", "RPBE stresses of the perfect crystal, for its volume, in our DFT code (8 atoms): 37 s on 8 vCPUs (AMD EPYC).", "RPBE search for lower electronic states in our DFT code, 2 runs (64 atoms): 425 to 466 s each on 16 vCPUs (AMD EPYC 9755, Intel Xeon 6975P-C).", "PBEsol relaxation in our DFT code, 2 runs (192 atoms): 793 to 996 s each on 16 vCPUs (Intel Xeon).", "PBEsol residual resistivity in our DFT code, 6 runs (64 to 192 atoms): 65 to 772 s each on 16 vCPUs (AMD EPYC, Intel Xeon, Intel Xeon 6975P-C, Intel Xeon Platinum 8488C).", "r²SCAN residual resistivity in our DFT code, 2 runs (192 atoms): 840 to 1,770 s each on 16 vCPUs (Intel Xeon, Intel Xeon 6975P-C).", "RPBE residual resistivity in our DFT code, in which at least one calculation stopped for want of memory, 2 runs: 311 to 557 s each on 16 vCPUs (AMD EPYC, Intel Xeon 6975P-C).", "RPBE residual resistivity in our DFT code, 2 runs (192 atoms): 22 to 23 s each on one H100.", "LAK stresses of the perfect crystal, for its volume, in our DFT code (8 atoms): 73 s on 8 vCPUs (Intel Xeon).", "LAK residual resistivity in our DFT code, in which at least one calculation stopped for want of memory: 456 s on 16 vCPUs (Intel Xeon).", "LAK residual resistivity in our DFT code (192 atoms): 28 s on one H100.", "PBEsol+SOC residual resistivity in our DFT code, 2 runs (64 atoms): 688 to 807 s each on 16 vCPUs (Intel Xeon).", "PBEsol single point on the perfect supercell in our DFT code, 2 runs (64 to 192 atoms): 10 to 32 s each on 16 vCPUs (AMD EPYC).", "r²SCAN single point on the perfect supercell in our DFT code (192 atoms): 41 s on 16 vCPUs (AMD EPYC).", "RPBE single point on the perfect supercell in our DFT code (192 atoms): 35 s on 16 vCPUs (AMD EPYC).", "PBEsol stresses of the perfect crystal, for its volume, in our DFT code (8 atoms): 42 s on 8 vCPUs (AMD EPYC).", "LAK residual resistivity in our DFT code (192 atoms): 789 s on 16 vCPUs (Intel Xeon)."]}